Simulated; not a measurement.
{"step": "Si3H8* → SiH3SiHSiH3* + H*", "covered_by": "CO*, 12 in the cell, or 9.6 a nm²", "face": "tetragonal WSi₂(112)", "about": "Part of a network of reactions for the thermal atomic layer deposition of WSi2 on itself. The slab was cut from the crystal at rev-vdW-DF2's lattice (a = 3.226, c = 7.858 Å), and is 8.4 Å thick, with its lowest 57% of atoms held and Si outermost. In rev-vdW-DF2 it had the lowest surface energy of 19 endings of 9 low-index faces that aren't polar, each in its smallest cell, at chemical potentials midway between those of the film's equilibria with its two neighbouring solids. In rev-vdW-DF2's tests of this slab with Cl, CO and an adatom, a finer k-mesh than the energies' moved an energy of adsorption by up to 0.005 eV (0.3%), a wider cell (where the site was the same) by 0.04 eV (2.4%), and more held layers by 0.09 eV (5.5%), where the percentages are of those energies' mean size. Its outer atoms shift off their symmetric places, in patterns that lie within 0.02 eV a cell of one another. The film is taken to be this form of the crystal, though it may grow in another, or be amorphous.", "method": "Plane-wave PAW DFT in our DFT code. rev-vdW-DF2 made the structures and vibrations, from starts that learned potentials proposed, and r²SCAN+rVV10, optB88-vdW and RPBE are single points on those structures. optB88-vdW is close kin to rev-vdW-DF2, so their agreement shows little. RPBE has no dispersion, so it binds large fragments too weakly, to the slab and to each other. A star marks what is adsorbed. Energies are electronic, with no zero-point energy unless they say so. PET-MAD ran with D3 dispersion. The slab is W24Si60, with its lowest 48 atoms held, in a cell of 1.24 nm² by 27.5 Å, with a dipole correction. Its k-mesh is 2×2 shifted for structures and 3×3 for energies, which are extrapolated from a Gaussian smearing of 0.2 eV. Each energy had a search for lower electronic states. rev-vdW-DF2's also tested for a magnet, and the other methods have spin only where it found one. In a bond or a structure the slab's atoms are marked (s) and the layer's (l), and z is from the slab's highest atom under the layer alone. Atoms count as bonded within 1.22 times the sum of their covalent radii plus 0.1 Å, and hollows of different stacking aren't told apart. Wavenumbers are with the slab held still, so by the reduced mass the stretch of a bond to one of its atoms is too low, by up to about half where that atom is much the lighter. The layer is held still too, so the stretch of a heavy atom's bond to one of its light atoms can be several times too low. The layer's copies are spectators, and whatever the equation names is added to them. Every structure has that same count, which stay whole on the slab but are arranged anew, and its energy is taken against the layer alone, as its own search arranged it, which needn't be the lowest way. What is added can squeeze the spectators into the rest of a small cell, which can cost more than on a wide face at this coverage. Only a metal atom that is added, bare or in a complex, may bond to spectators, and not if one of its ligands is their like. Any other bond to one counts as another species, and so as another step. Whether such a layer would form, or last at a process's temperature, isn't tested here. Each reactant and product is at its lowest found, in a cell of its own with the whole layer. But Si3H8* was sought by landing the free molecule, so a lower form may lie behind a barrier. A path may pass through such a form, and the values still count from the given one.", "the_layer_alone_in_rev-vdW-DF2": {"copies_by_their_bonds": {"C to 2 Si": 5, "C to 1 W": 3, "C to 1 Si and 1 W": 3, "C to 1 Si": 1}, "it_rebuilds_the_face": "It moves atoms of the slab by up to about 1.7 Å."}, "search": "The learned potential PET-MAD began 36 scans and 80 guesses with the bonds half made, tried tops in 144 further arrangements of the spectators, and refined the lowest. DFT tried 2 of its lowest paths, and a lower one may exist. Moves between sites, of the spectators too, are taken to be faster than the step.", "known_errors": ["Against 15 barriers of small molecules on Ru, Rh, Ir and NiAl, derived from measurements (three are those of functionals that match molecular beams, one of them RPBE), the mean absolute error was 0.41 eV (46% of the mean size) in rev-vdW-DF2, 0.50 (55%) in r²SCAN+rVV10, 0.35 (39%) in optB88-vdW and 0.16 (18%) in RPBE. On average rev-vdW-DF2 put the 7 from the gas 0.56 eV (77%) too low, the 5 splittings on the surface 0.29 eV (31%) too low and the 3 recombinations 0.28 eV (22%) too high. In rev-vdW-DF2, 29 differences between them of over 0.2 eV (0.87 on average) were 58% off, and 86% had the right sign. So rev-vdW-DF2 missed our pass mark (0.2 eV and 25%, with differences under 50% off and 85% right in sign). RPBE met it. Trends between faces are barely tested. No measured case had a halogen, a precursor or a large ligand, or was on Mo or a silicide.", "That check is of clean faces. Among spectators only two values were checked, water's binding among O on Ru and CO's barrier to burning among O on Rh (with 0.44 of a layer, against the measured 0.5), and the mean absolute error was 0.18 eV (20% of the mean size) in rev-vdW-DF2, 0.33 (37%) in r²SCAN+rVV10, 0.18 (21%) in optB88-vdW and 0.27 (30%) in RPBE. These are too few for a pass.", "A lower arrangement may exist. A fragment that is no step's reactant has seldom had such a start.", "Of 161 random states and tops on covered faces, a search twice as long from another seed found one lower by over 0.1 eV for 29 (18%), by 1.12 eV at most, and only a higher one for 25. It found one for 1 of the 2 that had none.", "In 14 random cases with no spin in the narrower cells, VASP's r²SCAN+rVV10 gave the saddles' heights over their two ends within 0.008 eV of this program's on average (1.0% of their mean size), and 0.04 eV at worst."], "outcome": "The top is a saddle that was converged on DFT's forces, with a negative curvature along its mode. DFT relaxations from its two sides gave the structures before and after it. Those could stop at 0.05 eV/Å, so either may be a shelf and no true minimum.", "top_above_the_free_molecule_eV": {"covered": {"rev-vdW-DF2": 0.03, "r²SCAN+rVV10": 0.0, "optB88-vdW": -0.07, "RPBE": 1.06, "range": "1.13 eV, 390% of their mean size (0.10 eV without RPBE)", "signs": "differ, but only by RPBE's"}, "clean": {"rev-vdW-DF2": -0.23, "r²SCAN+rVV10": -0.2, "optB88-vdW": -0.24, "RPBE": 0.7}}, "top_above_the_products_eV": {"clean": {"rev-vdW-DF2": 1.63, "r²SCAN+rVV10": 1.81, "optB88-vdW": 1.69, "RPBE": 1.73}}, "rise_of_the_top_from_the_clean_face_eV": {"rev-vdW-DF2": 0.26, "r²SCAN+rVV10": 0.2, "optB88-vdW": 0.18, "RPBE": 0.36, "range": "0.18 eV, 72% of their mean size (0.08 eV without RPBE)", "signs": "agree"}, "rates": {"about": "By transition-state theory, at kT/h over the highest in free energy of the top and the two sides, with no tunnelling, diffusion or count of equivalent paths. Where two fragments meet, a constant is per site, and is to be multiplied by both coverages. The adsorbate's atoms vibrate harmonically on a rigid slab, with imaginary modes and those under 50 cm⁻¹ raised to that, which understates the entropy of what is loosely bound. They leave out the layer's own vibrations and the entropy of its arrangements. The reactants apart have no energy here, so no rise to them is counted.", "°C": [200, 300, 400]}, "in_rev-vdW-DF2": {"apart": {"H*": "H to 1 Si", "SiH3SiHSiH3*": "Si to 1 Si"}, "along_the_path": {"before": {"eV_against_the_top_on_the_structures_mesh": -0.81, "parting_Si5–H6_Å": 1.59, "bonded": "H to 1 Si"}, "top": {"eV_against_the_top_on_the_structures_mesh": 0.0, "parting_Si5–H6_Å": 1.76, "bonded": "Si to 1 Si"}, "after": {"eV_against_the_top_on_the_structures_mesh": -1.38, "parting_Si5–H6_Å": 3.96, "bonded": "Si to 1 Si; H to 1 Si"}}, "at_the_top": {"bonds_to_the_slab_Å": {"Si5–Si(s)": [2.5]}, "own_bonds_Å": {"Si1–H2": 1.5, "Si1–H3": 1.49, "Si1–H4": 1.49, "Si1–Si5": 2.41, "Si5–H6": 1.76, "Si5–H7": 1.5, "Si5–Si8": 2.35, "Si8–H9": 1.49, "Si8–H10": 1.49, "Si8–H11": 1.5}, "bader_charge_e": 0.15, "bader_charges_e": {"Si1": 2.02, "Si5": 0.62, "Si8": 2.19}, "work_function_eV": {"the_layer_alone": 6.33, "with_it": 5.47}, "wavenumbers_cm-1": "548i 36 53 70 85 99 113 166 174 254 338 414 424 493 517 529 622 652 779 818 836 898 905 907 917 1004 2101 2130 2146 2175 2181 2196 2212", "to_the_nearest_spectators_Å": ["H6–C(l) 2.46", "H10–O(l) 2.84", "H3–O(l) 2.88"], "structure_Å": "Si1 0.00 0.00 4.26; H2 0.19 -0.24 5.72; H3 -1.24 -0.67 3.79; H4 -0.01 1.46 3.96; Si5 1.97 -0.95 3.26; H6 2.75 -0.86 1.68; H7 2.93 0.11 3.71; Si8 2.29 -3.09 4.15; H9 1.21 -3.98 3.66; H10 3.64 -3.61 3.81; H11 2.17 -2.93 5.63; Si(s) 0.67 -0.64 1.15; C(l) 5.03 -0.05 1.26; O(l) 5.09 -2.93 1.47; O(l) -1.93 -2.36 1.56"}}, "notes": ["In rev-vdW-DF2 the reactant's state has a rearranged layer and slab, which by themselves lie 0.92 eV below those against which the top is taken. The path wasn't joined to it, so no energy or rate is taken from that state.", "Where a top lies below the reactants or the products, the barrier is only the rise to the higher of those."], "doubts": ["Some of these results are doubtful; see the notes after them."], "notes_on_the_results": {"doubts": ["SiH3SiHSiH3*, with the layer, moves an atom of the slab by about 1.75 Å, so it doesn't simply lie on the face as that was cut.", "The top, with the layer, moves an atom of the slab by about 2.01 Å, so it doesn't simply lie on the face as that was cut.", "The layer itself may not last. In rev-vdW-DF2 a structure of it in which one of the slab's atoms left its site lay 1.03 eV lower, and was set aside."]}, "run_times": ["a search for a fragment's layers with the learned potential PET-MAD (140 atoms): 8,206 s on 16 vCPUs (AMD EPYC).", "anneals by molecular dynamics, and relaxations with a learned potential, and not DFT (108 atoms): 87 s on one shared H100.", "relaxations with a learned potential, and not DFT (108 atoms): 2 s on one shared H100.", "rev-vdW-DF2 relaxation of a slab in our DFT code, 5 runs (108 atoms): 217 to 382 s each on 16 vCPUs (AMD EPYC, Intel Xeon).", "rev-vdW-DF2 single point on a slab in our DFT code, with a search for lower electronic states, 6 runs (108 to 119 atoms): 23 to 572 s each on 16 vCPUs (AMD EPYC, Intel Xeon).", "a search for a fragment's poses with the learned potential PET-MAD (95 atoms): 637 s on 16 vCPUs (AMD EPYC).", "a search for a step's saddles with the learned potential PET-MAD, 2 runs (95 to 119 atoms): 1,570 to 2,798 s each on 16 vCPUs (AMD EPYC, Intel Xeon).", "a search for a fragment's poses among spectators with the learned potential PET-MAD (119 atoms): 961 s on 16 vCPUs (Intel Xeon).", "rev-vdW-DF2 search for a saddle and its ends in our DFT code, with the learned potential PET-MAD choosing the steps (119 atoms): 2,137 s on 16 vCPUs (Intel Xeon).", "r²SCAN+rVV10 single point on a slab in our DFT code, with a search for lower electronic states, 3 runs (108 to 119 atoms): 138 to 307 s each on 16 vCPUs (AMD EPYC, Intel Xeon).", "optB88-vdW single point on a slab in our DFT code, with a search for lower electronic states, 3 runs (108 to 119 atoms): 66 to 101 s each on 16 vCPUs (Intel Xeon).", "RPBE single point on a slab in our DFT code, with a search for lower electronic states, 3 runs (108 to 119 atoms): 41 to 67 s each on 16 vCPUs (AMD EPYC, Intel Xeon).", "rev-vdW-DF2 force constants of an adsorbate by finite differences in our DFT code, 2 runs (119 atoms): 579 to 975 s each on 16 vCPUs (Intel Xeon)."]}